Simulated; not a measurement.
{"formula": "K5Na(S2O6)2Cl2", "space_group": "P4/mnc", "property": "elastic stiffness", "method": {"name": "r²SCAN, from the stresses under small strains with the atoms relaxed, at 0 K", "program": "dft", "known_error": "In our tests of r²SCAN on semiconductors and insulators without moments, the bulk modulus was typically 6% from the measured one (167 crystals), and the shear modulus 4%, mostly too high (57)."}, "notes": ["The remaining notes are on the crystal's structure and ground state.", "The gap in r²SCAN is typically 20 to 30% too narrow, by our tests."], "caution": "Some of these results are doubtful; see the notes after them.", "structure": {"cell": {"a": 8.511, "c": 11.563}, "sites": [["K", "2a", 0, 0, 0], ["K", "8g", 0.1843, 0.6843, 0.25], ["Na", "2b", 0, 0, 0.5], ["S", "8h", 0.1039, 0.4288, 0], ["Cl", "4e", 0, 0, 0.2644], ["O", "8h", 0.2299, 0.5451, 0], ["O", "16i", 0.0926, 0.3355, 0.1058]], "relaxed_in": "r²SCAN", "starting_structure": "a calculated one from the Materials Project"}, "values": {"bulk_modulus_GPa": null, "shear_modulus_GPa": null, "young_modulus_GPa": null, "poisson_ratio": null, "elastically_stable": null, "elastic_constants_GPa": null, "density_g_per_cm3": 2.42}, "ground_state": {"method": "r²SCAN", "program": "dft", "energy_above_hull_meV_per_atom": 18, "magnetic_order": "none"}, "notes_on_the_results": {"notes": ["A strain of about 1% moves atoms by up to 0.46 Å, too far for the stresses to be taken as linear in it, so there are no reliable elastic constants. The crystal is very soft along that motion, or unstable. Atoms of the site O2, counting that element's sites in the structure's order, move furthest, one of them roughly along [10−1], under the strain ε₂ = +1%, ε₅ = −1.5% (x along a and y in the plane of a and b).", "A linear fit to the stresses all the same gives, in GPa, C₁₁ = 48.1, C₁₂ = 9.0, C₁₃ = 12.6, C₃₃ = 46.3, C₄₄ = 13.1, C₆₆ = 15.1 (atoms relaxed under strains of about 1%, x along a and y in the plane of a and b). Hill's mean of those gives a bulk modulus of 23.5 GPa and a shear modulus of 15.3 GPa. These numbers may be far off, and don't count as results."]}, "run_times": {"this_property": ["r²SCAN relaxation in a fixed cell for the elastic constants, 4 runs (48 atoms, 36 k-points): from 53 s (6 steps) to 2.1 min (10 steps) on 16 vCPUs (AMD EPYC), summing to 5.7 min."]}}